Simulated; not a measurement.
{"material": "HfSSe (Se–Hf–S from the bottom) on ZrS₂, antiparallel", "series": ["One layer on ZrS₂, antiparallel, on a common lattice: the upper layer changes", "HfSSe (Se–Hf–S from the bottom) on one layer, antiparallel, on a common lattice: the lower layer changes"], "method": "Plane-wave PAW DFT in VASP, with static nuclei and a dipole correction, for a free-standing stack. It's relaxed in r²SCAN+rVV10 at 380 eV and 12×12 k-points, and again in each of rev-vdW-DF2, optB86b-vdW and LDA, on that method's own lattice. The layers are strained to one lattice, at which their tensions cancel, so there is no moiré. HSE06-D3(BJ) gives single points on the r²SCAN+rVV10 structures, at 350 eV and 9×9 k-points. The RPA is a single point on PBEsol's orbitals at the r²SCAN+rVV10 structures, at 350 eV and 6×6 k-points in a cell 21 Å high, extrapolated from a response of up to 150 eV, without its long-wave term. Levels are generalised Kohn–Sham ones, on the mesh and the lines of symmetry, or for HSE06 on its mesh and at the main method's edges and valleys. Spin–orbit coupling is left out unless it's named, and starts with spin were tried in r²SCAN+rVV10. Each layer's type of structure is assumed, and it may never have been made in that form. The whole upper layer is shifted along the cell's long diagonal, and at each shift only its mean place in the plane is held. Each stacking keeps its symmetry, which in the hollows is threefold. Barriers and stresses are read from a Fourier series through those energies and slopes. Real bilayers switch by moving their walls, so the barrier gives no coercive field. The FFT grids are set by hand, so that compared runs share them, and VASP warns wherever one is under its accurate size.", "definitions": "In the eclipsed stacking the facing anions lie over each other, and the hollow ones are a third and two thirds of the cell's long diagonal from it. A stacking's letters are its planes' sites from the bottom, with capitals for the anions and a space between layers. Two layers are parallel if the sites run the same way from the first plane of each to its second. The binding energy is against the layers alone on the same lattice, per area of one interface, and a spacing is between the facing planes of atoms. The potential's step is the electrostatic potential in the vacuum above less that below, and so is positive where the dipole points up. An electron's vacuum level is that much higher below than above. The polarisation is the dipole per area, which is ε₀ times the step. The moved electrons are those that cross the middle of a gap as the layers are put together.", "known_errors": ["Against measurements, r²SCAN+rVV10's mean absolute error, as a share of their mean, is 16% for the steps of BN's and four dichalcogenides' parallel stacks of 2 to 6 layers (chiefly Wang et al., arXiv:2108.07659, and Cao et al., arXiv:2407.20303; 14 values, mostly too low; 18% in changes between like cases, with 13 of 16 the right way; mark met); 2.8% for a BN bilayer's steps up to 1.7 GPa (arXiv:2609.30491; 5 values, mostly too high; 13% in changes between like cases, with 10 of 10 the right way; mark met); 6% for the splittings at K between the layers of WSe₂ (2 values; 36% in changes between like cases, with 1 of 1 the right way; mark met); 7% for bilayers' shear modes (10 values, mostly too low; 29% in changes between like cases, with 4 of 4 the right way; mark met); 6% for their breathing modes (7 values, mostly too low; 48% in changes between like cases, with 5 of 5 the right way; mark met); 51% for a shear wall's width in WS₂ (Weston et al., arXiv:1911.12664, who don't define it; 1 value, too high; mark missed); 0.3% for hexagonal layers' lattice constants, against their bulk crystals' (11 values, mostly too high; 2.2% in changes between like cases, with 53 of 53 the right way; mark met); 1.6% for the distances between layers' middles, against their bulk crystals' (13 values, mostly too high; 3.4% in changes between like cases, with 67 of 67 the right way; mark met). The marks are our own, and were set beforehand.", "Barriers and binding energies weren't checked against measurements. In an early sample of these bilayers, the bridge's energy differs from the RPA's by 6% (40 cases, and 30% at worst) in r²SCAN+rVV10, and by 77% (40 cases, mostly above, and 124% at worst) in HSE06-D3(BJ). Neither the RPA nor HSE06-D3(BJ) has its own spacings, on which that energy depends steeply.", "The LDA has no long-range dispersion. Its binding energies in an early sample of bilayers differ from r²SCAN+rVV10's by 34% (144 cases, mostly below, and 50% at worst).", "In an early sample, Quantum ESPRESSO differs from VASP by 7% (47 cases, mostly below, and at worst −9.9 against +1.9 mV) in the step, and 11% (56 cases, mostly below, and 18% at worst) in the bridge's energy. Each such percentage is the sum of the differences' sizes over the sum of the values'. A later case can differ by more than the sample's worst.", "A Janus layer's own step differs between the codes through Quantum ESPRESSO's potentials, which were made for PBE. In one MoSSe layer its step is 11% under VASP's with PseudoDojo's and 5% over with SG15's, while harder potentials move VASP's by under 2%.", "Band edges and gaps weren't checked against measurements. These methods' gaps, HSE06's included, are usually under a free layer's quasiparticle gap."], "layers_from_the_bottom": [{"layer": "ZrS₂", "structure": "octahedral (T)", "r²SCAN+rVV10": {"own_lattice_constant_A": 3.677, "strain_percent": 0.14, "size_of_its_own_step_V": 0.0}}, {"layer": "HfSSe (Se–Hf–S from the bottom)", "structure": "octahedral (T)", "r²SCAN+rVV10": {"own_lattice_constant_A": 3.687, "strain_percent": -0.14, "size_of_its_own_step_V": 0.052}}], "symmetry": "The two hollow stackings aren't related by symmetry, so they can differ in energy, and their dipoles needn't be opposite.", "lattice_constant_A": {"r²SCAN+rVV10": 3.682, "rev-vdW-DF2": 3.667, "optB86b-vdW": 3.662, "LDA": 3.613}, "binding_energy_in_the_lower_hollow_meV_per_A2": {"r²SCAN+rVV10": 16.47, "LDA": 11.76}, "stackings": {"first hollow": {"sites": "AbC AcB", "spacing_A": {"r²SCAN+rVV10": 3.126, "rev-vdW-DF2": 3.043, "optB86b-vdW": 3.05, "LDA": 2.903}, "potential's_step_mV": {"r²SCAN+rVV10": 113.0, "rev-vdW-DF2": 104.6, "optB86b-vdW": 97.5, "LDA": 165.5, "HSE06-D3(BJ)": 88.8}, "upward_force_left_on_the_upper_layer_eV_per_A_per_cell": {"HSE06-D3(BJ)": -0.115}, "electrons_moved_up_1e12_per_cm2": {"r²SCAN+rVV10": [-1.86]}, "shear_mode_of_rigid_layers_per_cm": {"r²SCAN+rVV10": 15.2, "rev-vdW-DF2": 15.4, "optB86b-vdW": 15.4, "LDA": 15.7}, "breathing_mode_of_rigid_layers_per_cm": {"r²SCAN+rVV10": 34.1, "rev-vdW-DF2": 35.3, "optB86b-vdW": 34.9, "LDA": 37.8}, "gap_eV": {"r²SCAN+rVV10": 0.93, "rev-vdW-DF2": 0.503, "optB86b-vdW": 0.491, "LDA": 0.372, "HSE06": 1.324}, "valence_and_conduction_edges_against_the_vacuum_above_eV": {"r²SCAN+rVV10": [-6.099, -5.169], "rev-vdW-DF2": [-5.882, -5.38], "optB86b-vdW": [-5.843, -5.352], "LDA": [-5.766, -5.394], "HSE06": [-6.324, -5.0]}, "their_places": {"r²SCAN+rVV10": ["Γ, with 0% and 100% on the layers from the bottom", "M, with 100% and 0% on the layers from the bottom"], "rev-vdW-DF2 with spin–orbit coupling": ["Γ, with 0% and 100% on the layers from the bottom", "M, with 99% and 1% on the layers from the bottom"], "HSE06": ["Γ, with 0% and 100% on the layers from the bottom", "M, with 100% and 0% on the layers from the bottom"]}}, "second hollow": {"sites": "AbC BaC", "energy_over_the_first_hollow_meV_per_cell": {"r²SCAN+rVV10": 4.08, "optB86b-vdW": 5.41, "LDA": 8.12, "HSE06-D3(BJ)": 4.93, "RPA@PBEsol": 10.33}, "spacing_A": {"r²SCAN+rVV10": 3.142, "rev-vdW-DF2": 3.063, "optB86b-vdW": 3.07, "LDA": 2.924}, "potential's_step_mV": {"r²SCAN+rVV10": 15.5, "rev-vdW-DF2": -28.6, "optB86b-vdW": -33.9, "LDA": -21.7, "HSE06-D3(BJ)": 9.7}, "upward_force_left_on_the_upper_layer_eV_per_A_per_cell": {"HSE06-D3(BJ)": -0.114}, "electrons_moved_up_1e12_per_cm2": {"r²SCAN+rVV10": [0.41]}, "shear_mode_of_rigid_layers_per_cm": {"r²SCAN+rVV10": 14.2, "rev-vdW-DF2": 14.1, "optB86b-vdW": 14.1, "LDA": 13.8}, "breathing_mode_of_rigid_layers_per_cm": {"r²SCAN+rVV10": 33.3, "rev-vdW-DF2": 34.1, "optB86b-vdW": 33.9, "LDA": 35.9}, "gap_eV": {"r²SCAN+rVV10": 0.846, "LDA": 0.213, "HSE06": 1.255}, "valence_and_conduction_edges_against_the_vacuum_above_eV": {"r²SCAN+rVV10": [-6.113, -5.267], "LDA": [-5.794, -5.581], "HSE06": [-6.337, -5.082]}, "their_places": {"r²SCAN+rVV10": ["Γ, with 0% and 100% on the layers from the bottom", "M, with 99% and 1% on the layers from the bottom"], "rev-vdW-DF2 with spin–orbit coupling": ["Γ, with 0% and 100% on the layers from the bottom", "M, with 98% and 2% on the layers from the bottom"], "HSE06": ["Γ, with 0% and 100% on the layers from the bottom", "M, with 97% and 3% on the layers from the bottom"]}}, "bridge": {"sites": "midway between the hollows", "energy_over_the_first_hollow_meV_per_cell": {"r²SCAN+rVV10": 14.2, "LDA": 15.45, "HSE06-D3(BJ)": 22.51, "RPA@PBEsol": 20.82}, "spacing_A": {"r²SCAN+rVV10": 3.222, "LDA": 2.997}, "potential's_step_mV": {"r²SCAN+rVV10": 72.1, "LDA": 95.2, "HSE06-D3(BJ)": 53.9}, "upward_force_left_on_the_upper_layer_eV_per_A_per_cell": {"HSE06-D3(BJ)": -0.112}}, "eclipsed": {"sites": "AbC CbA", "energy_over_the_first_hollow_meV_per_cell": {"r²SCAN+rVV10": 65.97, "optB86b-vdW": 66.06, "LDA": 57.35, "HSE06-D3(BJ)": 106.67}, "spacing_A": {"r²SCAN+rVV10": 3.648, "rev-vdW-DF2": 3.539, "optB86b-vdW": 3.541, "LDA": 3.409}, "potential's_step_mV": {"r²SCAN+rVV10": 102.5, "rev-vdW-DF2": 109.5, "optB86b-vdW": 101.5, "LDA": 174.7, "HSE06-D3(BJ)": 75.3}, "upward_force_left_on_the_upper_layer_eV_per_A_per_cell": {"HSE06-D3(BJ)": -0.1}}}, "sliding_between_the_hollows": {"change_in_the_step_from_the_first_to_the_second_mV": {"r²SCAN+rVV10": -97.5, "rev-vdW-DF2": -133.2, "optB86b-vdW": -131.4, "LDA": -187.2, "HSE06-D3(BJ)": -79.1}, "half_the_change_in_polarisation_pC_per_m": {"r²SCAN+rVV10": 0.431, "rev-vdW-DF2": 0.59, "optB86b-vdW": 0.582, "LDA": 0.829, "HSE06-D3(BJ)": 0.35}, "methods_agree_on_that_change's_sign": "yes", "methods_agree_on_the_lower_hollow": "yes", "barrier_from_the_lower_hollow_meV_per_cell": {"r²SCAN+rVV10": 14.28, "LDA": 15.85}, "barrier_from_the_lower_hollow_meV_per_A2": {"r²SCAN+rVV10": 1.216, "LDA": 1.402}, "barrier_from_the_higher_hollow_meV_per_cell": {"r²SCAN+rVV10": 10.2, "LDA": 7.73}, "largest_shear_stress_out_of_the_lower_hollow_MPa": {"r²SCAN+rVV10": 273.0, "optB86b-vdW": 285.0, "LDA": 302.0}}, "r²SCAN+rVV10_along_the_long_diagonal": {"shift_from_the_eclipsed_stacking_A": [0.0, 1.063, 2.126, 2.657, 3.188, 3.72, 4.251, 5.314], "energy_meV_per_cell": [65.97, 40.05, 0.0, 7.54, 14.2, 10.28, 4.08, 40.87], "spacing_A": [3.648, 3.42, 3.126, 3.176, 3.222, 3.189, 3.142, 3.426], "potential's_step_mV": [102.5, 103.1, 113.0, 102.3, 72.1, 35.6, 15.5, 80.4]}, "r²SCAN+rVV10_structure_in_the_first_hollow": {"cell_A": [[3.1885, -1.8409, 0.0], [3.1885, 1.8409, 0.0], [0.0, 0.0, 24.0]], "fractional_positions": {"S": "0.0000 0.0000 0.3124; 0.6667 0.6667 0.4324; 0.3333 0.3333 0.6876", "Zr": "0.3333 0.3333 0.3724", "Se": "0.0000 0.0000 0.5627", "Hf": "0.6667 0.6667 0.6297"}}, "run_times": ["r²SCAN+rVV10 relaxation in VASP, 15 runs (3 to 6 atoms): 47 to 388 s each on 8 vCPUs (AMD EPYC, Intel Xeon).", "r²SCAN+rVV10 relaxation in VASP, 6 runs (6 atoms): 237 to 523 s each on 16 vCPUs (AMD EPYC, Intel Xeon).", "r²SCAN+rVV10 single point and bands in VASP, 2 runs (6 atoms): 209 to 231 s each on 16 vCPUs (AMD EPYC).", "r²SCAN+rVV10 single points in VASP, 3 runs (6 atoms): 123 to 1,011 s each on 8 vCPUs (AMD EPYC).", "rev-vdW-DF2 relaxation in VASP, 18 runs (3 to 6 atoms): 35 to 447 s each on 8 vCPUs (AMD EPYC, Intel Xeon).", "rev-vdW-DF2 single point and bands in VASP, 2 runs (6 atoms): 127 to 138 s each on 8 vCPUs (AMD EPYC).", "rev-vdW-DF2 single point and bands with spin–orbit coupling in VASP, 2 runs (6 atoms): 283 to 390 s each on 16 vCPUs (AMD EPYC).", "rev-vdW-DF2 single points in VASP, 2 runs (6 atoms): 230 to 257 s each on 8 vCPUs (Intel Xeon).", "optB86b-vdW relaxation in VASP, 18 runs (3 to 6 atoms): 28 to 827 s each on 8 vCPUs (AMD EPYC, Intel Xeon).", "optB86b-vdW single point and bands in VASP, 2 runs (6 atoms): 120 s each on 8 vCPUs (AMD EPYC).", "optB86b-vdW single points in VASP, 2 runs (6 atoms): 211 to 346 s each on 8 vCPUs (AMD EPYC).", "LDA relaxation in VASP, 18 runs (3 to 6 atoms): 13 to 920 s each on 8 vCPUs (AMD EPYC, Intel Xeon).", "LDA single point and bands in VASP, 2 runs (6 atoms): 116 to 128 s each on 8 vCPUs (AMD EPYC, Intel Xeon).", "LDA single points in VASP, 2 runs (6 atoms): 178 to 403 s each on 8 vCPUs (AMD EPYC, Intel Xeon).", "HSE06-D3(BJ) single point in VASP, 4 runs (6 atoms): 899 to 1,530 s each on 32 vCPUs (AMD EPYC, Intel Xeon).", "r²SCAN+rVV10 single points with spin in VASP, 2 runs (6 atoms): 579 to 600 s each on 8 vCPUs (AMD EPYC).", "r²SCAN+rVV10 single points of the layers, together and alone, in VASP, 2 runs (6 atoms): 207 to 279 s each on 8 vCPUs (AMD EPYC).", "RPA single point on PBEsol's orbitals in VASP, 3 runs (6 atoms): 1,599 to 3,948 s each on 32 vCPUs (AMD EPYC, Intel Xeon)."]}